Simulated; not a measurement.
{"material": "HfO2 with Gd on 6.25% of the cation sites and compensating vacancies on 1.56% of the O sites, as a (111) film at -1% biaxial strain", "wanted": "its permittivity, stiffness and piezoelectric constants", "series": ["Fluorite oxides with 2 Gd on cation sites and 1 anion vacancy, in a cell of 32 formula units, as a (111) film at -1% strain: the host changes", "HfO2 with 2 X on cation sites and 1 anion vacancy, in a cell of 32 formula units, as a (111) film at -1% strain: the element X changes", "HfO2 with 2 Gd on cation sites and 1 anion vacancy, in a cell of 32 formula units, as a (111) film: the strain changes"], "method": "Plane-wave PAW DFT in our DFT code, at 0 K, in a neutral periodic cell of 32 formula units, Hf30Gd2O63, with a smooth cutoff centred at 570 eV (510 in HSE06). Structures were searched with the learned potential PET-MAD, and relaxed on the forces of r²SCAN+rVV10. The cations are in one fixed quasi-random arrangement. Vacancies and guest anions are on the lowest sites that a search of each stress-free phase found. The search for the tetragonal phase leans against forms in which Hf and Zr lose their eighth bond, so such a form can lie lower. The film is a bulk cell with no surfaces, whose plane is held at this strain from the same composition's stress-free polar phase (positive is tensile). It can stretch and shear out of that plane. The other phases are clamped to that plane, each in the lowest of the orientations that fit it best. One that wasn't found may last in an orientation that fits less well. The 4f shell of Gd is held in the core. Values in r²SCAN, PBEsol and LDA are each relaxed again in that functional, on its own lattice. Gaps are between the last filled and the first empty level on four k-points that include Γ, after a search for lower electronic states, and HSE06's are on the r²SCAN+rVV10 structures. Optical permittivities and Born charges are by perturbation theory, on k-points that our DFT code refines. The ions' harmonic response, the stiffness and the Berry phases are by finite differences on the k-point (¼, ¼, ¼).", "definitions": "Permittivities are relative and at fixed strain, stiffnesses are at fixed field, and piezoelectric constants are the proper ones. All are those of one domain, with no part from moving walls, hopping defects or a change of phase. Axes 1, 2 and 3 are x, y and z, which lie along or near each cell's a, b and c. In the polar phase a is the long axis, and c points along the polarisation as counted from the fluorite structure. The tetragonal phase has a cell like the fluorite's, and its fourfold axis is that of its largest shift, which is usually a. d33f is along the normal of the film, with the plane across it clamped. A mean is a third of the trace. Stiffnesses are the slopes of the stress in the strained state, and C13 is that of σ3. The effective polar frequency is that at which one vibration with all the Born charges' strength would give the ions' part of the permittivity. The shifts are means along axis 3, for a field or a strain along it, and linearity is tested only there. Coordinations are Hoppe's effective ones.", "known_errors": ["Mean errors of r²SCAN+rVV10 against measurements at room temperature, with marks that were set beforehand: monoclinic and polar fluorites' static permittivity, 17% on 4 values (mark 25%); bulk yttria-stabilised zirconia's static permittivity, 21% on 4 values (mark 20%) and 44% on 1 change with doping, which misses; doped tetragonal and cubic films' static permittivity, 41% on 6 values (mark 25%), which misses; yttria-stabilised zirconia's optical permittivity, 9% on 1 value (mark 10%).", "For HfO2 and its alloys alone, the sizes were off by these amounts: static permittivity −31 to +145% (8 values).", "For ZrO2 and its alloys alone, the sizes were off by these amounts: static permittivity −11 to +27% (6 values); optical permittivity +9% (1 value).", "Laboratories differ by up to about half on these permittivities. Stiffnesses, piezoelectric constants, strained films and uncompensated vacancies weren't checked against measurements.", "Against denser k-meshes, in one or two doped cells, the semilocal permittivities, stiffnesses and e33 moved by 0.2% at most, and the shears' e by under 2%, but the one k-point splits tetragonal HfO2's two equal principal values by up to 6%.", "In 16 polar cells VASP, along our DFT code's patterns of shifts, differed on average by 2.9% in the ions' part of ε33, 3.7% in e33 and 0.6% in C33.", "In 3 doped hafnias, the standard deviation between two or three quasi-random arrangements was 0 to 2% in the monoclinic phase's mean static permittivity, 1 to 5% in the polar one's, 18 to 39% in the tetragonal one's and 7 to 43% in e33.", "In 5 doped zirconias, the standard deviation between two or three quasi-random arrangements was 0 to 1% in the monoclinic phase's mean static permittivity, 1 to 10% in the polar one's, 2 to 7% in the tetragonal one's and 3 to 32% in e33."], "doubts": ["Some of these results are doubtful; see the notes after them."], "phases": {"polar orthorhombic (Pca2₁)": {"mean_static_permittivity": {"r²SCAN+rVV10": 20.6, "r²SCAN": 21.2, "PBEsol": 21.9, "LDA": 20.8}, "static_permittivity_normal_to_the_film": {"r²SCAN+rVV10": 21.1, "r²SCAN": 21.8, "PBEsol": 22.4, "LDA": 21.3}, "static_permittivity_11_22_33": {"r²SCAN+rVV10": [18.3, 21.8, 21.7], "r²SCAN": [18.8, 22.6, 22.2], "PBEsol": [19.5, 23.6, 22.6], "LDA": [18.5, 22.5, 21.5]}, "mean_optical_permittivity": {"r²SCAN+rVV10": 4.69, "r²SCAN": 4.67, "PBEsol": 5.09, "LDA": 5.11}, "e33_C_per_m2": {"r²SCAN+rVV10": -1.5, "r²SCAN": -1.31, "PBEsol": -1.4, "LDA": -1.59}, "e31_C_per_m2": {"r²SCAN+rVV10": -1.17, "r²SCAN": -1.36, "PBEsol": -1.13, "LDA": -0.91}, "e32_C_per_m2": {"r²SCAN+rVV10": -1.43, "r²SCAN": -1.4, "PBEsol": -1.36, "LDA": -1.37}, "e15_C_per_m2": {"r²SCAN+rVV10": -0.15, "r²SCAN": -0.2, "PBEsol": -0.14, "LDA": -0.08}, "e24_C_per_m2": {"r²SCAN+rVV10": 0.64, "r²SCAN": 0.63, "PBEsol": 0.68, "LDA": 0.72}, "d33f_pm_per_V": {"r²SCAN+rVV10": -2.63, "r²SCAN": -2.83, "PBEsol": -2.52, "LDA": -2.17}, "C11_C22_C33_GPa": {"r²SCAN+rVV10": [409, 401, 393], "r²SCAN": [390, 400, 398], "PBEsol": [389, 384, 378], "LDA": [423, 403, 390]}, "C23_C13_C12_GPa": {"r²SCAN+rVV10": [135, 130, 166], "r²SCAN": [134, 123, 157], "PBEsol": [132, 128, 161], "LDA": [141, 145, 179]}, "C44_C55_C66_GPa": {"r²SCAN+rVV10": [93, 90, 129], "r²SCAN": [92, 85, 124], "PBEsol": [86, 84, 121], "LDA": [91, 92, 131]}, "gap_eV": {"r²SCAN+rVV10": 3.77, "r²SCAN": 3.86, "PBEsol": 3.37, "LDA": 3.32, "HSE06": 4.88}, "lattice_constants_A": {"r²SCAN+rVV10": [5.223, 5.02, 5.068], "r²SCAN": [5.239, 5.033, 5.084], "PBEsol": [5.219, 5.02, 5.067], "LDA": [5.172, 4.979, 5.022]}, "what_explains_them_in_r²SCAN+rVV10": {"angles_deg": [89.1, 89.3, 89.3], "volume_per_cation_site_A3": 33.21, "density_g_per_cm3": 10.434, "by_element": {"Gd": {"coordination": 6.4, "bond_A": 2.282, "bader_charge_e": 2.19, "mean_born_charge_e": 4.03, "shift_against_O_pm_per_MV_per_cm": 0.91, "shift_against_O_pm_per_percent_of_strain": -1.98}, "Hf": {"coordination": 6.7, "bond_A": 2.123, "bader_charge_e": 2.72, "mean_born_charge_e": 5.17, "shift_against_O_pm_per_MV_per_cm": 0.69, "shift_against_O_pm_per_percent_of_strain": -1.05}, "O": {"coordination": 3.4, "bond_A": 2.127, "bader_charge_e": -1.37, "mean_born_charge_e": -2.59}}, "mean_stress_in_the_plane_GPa": -3.8, "anions'_mean_polar_shift_A": 0.279, "vacancies'_and_guest_anions'_sites": [{"what": "anion vacancy", "bonded_sites": ["Gd", "Hf", "Hf"], "nearest_dopant_A": 2.0}], "effective_polar_frequency_per_cm": 311, "ions'_part_of_the_permittivity_33": {"linear": 17.0, "between fields of ±1 MV/cm": 17.0}, "with_the_ions_clamped": {"e33_C_per_m2": 0.59, "C33_GPa": 453}, "ions'_part_of_e33_C_per_m2": {"linear": -2.09, "between strains of ±0.5%": -2.09}}}, "tetragonal (P4₂/nmc)": {"orientation": "It has its fourfold axis at about 55° to the film's normal.", "mean_static_permittivity": {"r²SCAN+rVV10": 30.3, "r²SCAN": 33.1, "PBEsol": 32.5, "LDA": 31.2}, "static_permittivity_normal_to_the_film": {"r²SCAN+rVV10": 28.2, "r²SCAN": 28.2, "PBEsol": 30.1, "LDA": 31.4}, "static_permittivity's_principal_values": {"r²SCAN+rVV10": [20.8, 32.1, 38.1], "r²SCAN": [21.2, 32.0, 46.1], "PBEsol": [22.2, 34.4, 40.8], "LDA": [21.6, 34.0, 38.0]}, "mean_optical_permittivity": {"r²SCAN+rVV10": 4.69, "r²SCAN": 4.67, "PBEsol": 5.09, "LDA": 5.12}, "gap_eV": {"r²SCAN+rVV10": 4.8, "r²SCAN": 4.8, "PBEsol": 4.24, "LDA": 4.24, "HSE06": 5.97}, "lattice_constants_A": {"r²SCAN+rVV10": [5.154, 5.079, 5.105], "r²SCAN": [5.173, 5.091, 5.117], "PBEsol": [5.148, 5.078, 5.103], "LDA": [5.096, 5.037, 5.059]}, "share_of_Hf_and_Zr_with_eight_bonds_of_those_that_vacancies_allow": {"r²SCAN+rVV10": 0.38, "r²SCAN": 0.34, "PBEsol": 0.38, "LDA": 0.38}, "what_explains_them_in_r²SCAN+rVV10": {"angles_deg": [88.1, 89.6, 89.5], "volume_per_cation_site_A3": 33.38, "density_g_per_cm3": 10.379, "by_element": {"Gd": {"coordination": 7.7, "bond_A": 2.343, "bader_charge_e": 2.22, "mean_born_charge_e": 4.05, "shift_against_O_pm_per_MV_per_cm": 1.34}, "Hf": {"coordination": 6.6, "bond_A": 2.13, "bader_charge_e": 2.73, "mean_born_charge_e": 5.2, "shift_against_O_pm_per_MV_per_cm": 1.41}, "O": {"coordination": 3.4, "bond_A": 2.141, "bader_charge_e": -1.37, "mean_born_charge_e": -2.61}}, "mean_stress_in_the_plane_GPa": -0.7, "anions'_mean_tetragonal_shift_along_a_b_c_A": [0.25, 0.0, 0.05], "vacancies'_and_guest_anions'_sites": [{"what": "anion vacancy", "bonded_sites": ["Hf", "Hf", "Hf", "Hf"], "nearest_dopant_A": 4.0}], "effective_polar_frequency_per_cm": 243, "ions'_part_of_the_permittivity_33": {"linear": 31.9, "between fields of ±1 MV/cm": 33.5}}}, "monoclinic (P2₁/c)": {"orientation": "It has its long axis (when stress-free) at about 55° to the film's normal, its twofold axis at about 55° to the film's normal and the normal within its acute angle.", "mean_static_permittivity": {"r²SCAN+rVV10": 23.1, "r²SCAN": 22.6, "PBEsol": 22.9, "LDA": 23.9}, "static_permittivity_normal_to_the_film": {"r²SCAN+rVV10": 22.5, "r²SCAN": 21.9, "PBEsol": 22.3, "LDA": 24.2}, "static_permittivity's_principal_values": {"r²SCAN+rVV10": [16.6, 22.0, 30.6], "r²SCAN": [16.0, 21.7, 30.0], "PBEsol": [16.9, 22.0, 29.7], "LDA": [17.5, 22.7, 31.4]}, "mean_optical_permittivity": {"r²SCAN+rVV10": 4.54, "r²SCAN": 4.5, "PBEsol": 4.9, "LDA": 4.96}, "gap_eV": {"r²SCAN+rVV10": 4.47, "r²SCAN": 4.53, "PBEsol": 4.0, "LDA": 3.93, "HSE06": 5.59}, "lattice_constants_A": {"r²SCAN+rVV10": [5.074, 5.157, 5.339], "r²SCAN": [5.082, 5.178, 5.374], "PBEsol": [5.07, 5.163, 5.35], "LDA": [5.032, 5.107, 5.272]}, "what_explains_them_in_r²SCAN+rVV10": {"angles_deg": [84.8, 87.9, 89.5], "volume_per_cation_site_A3": 34.76, "density_g_per_cm3": 9.968, "by_element": {"Gd": {"coordination": 6.6, "bond_A": 2.312, "bader_charge_e": 2.22, "mean_born_charge_e": 3.97, "shift_against_O_pm_per_MV_per_cm": 0.62}, "Hf": {"coordination": 6.3, "bond_A": 2.115, "bader_charge_e": 2.73, "mean_born_charge_e": 5.15, "shift_against_O_pm_per_MV_per_cm": 0.5}, "O": {"coordination": 3.2, "bond_A": 2.125, "bader_charge_e": -1.37, "mean_born_charge_e": -2.58}}, "mean_stress_in_the_plane_GPa": 0.7, "vacancies'_and_guest_anions'_sites": [{"what": "anion vacancy", "bonded_sites": ["Hf", "Hf", "Hf"], "nearest_dopant_A": 3.6}], "effective_polar_frequency_per_cm": 282, "ions'_part_of_the_permittivity_33": {"linear": 12.6, "between fields of ±1 MV/cm": 12.6}}}}, "changes": {"from": "HfO2 with Gd on 6.25% of the cation sites and compensating vacancies on 1.56% of the O sites, as a (111) film at 0% biaxial strain", "the polar phase's static permittivity normal to the film": {"r²SCAN+rVV10": 0.0, "r²SCAN": 0.0, "PBEsol": 0.0, "LDA": 0.0, "methods_agree_on_the_sign": "too close to tell"}, "the polar phase's e33, in C/m²": {"r²SCAN+rVV10": -0.13, "r²SCAN": -0.08, "PBEsol": -0.13, "LDA": -0.18, "methods_agree_on_the_sign": "yes"}, "the polar phase's d33 with its plane clamped, in pm/V": {"r²SCAN+rVV10": -0.55, "r²SCAN": -0.58, "PBEsol": -0.6, "LDA": -0.57, "methods_agree_on_the_sign": "yes"}, "the tetragonal phase's static permittivity normal to the film, with its fourfold axis at about 55° to the film's normal": {"r²SCAN+rVV10": -1.3, "r²SCAN": -0.5, "PBEsol": -1.1, "LDA": 2.2, "methods_agree_on_the_sign": "no", "note": "In at least one method the other case's tetragonal cell is far from its pure phase."}, "the monoclinic phase's static permittivity normal to the film, with its long axis (when stress-free) at about 55° to the film's normal, its twofold axis at about 55° to the film's normal and the normal within its acute angle": {"r²SCAN+rVV10": -0.1, "r²SCAN": -0.7, "PBEsol": -0.4, "LDA": 0.7, "methods_agree_on_the_sign": "no", "note": "In at least one method the other case's monoclinic cell is far from its pure phase."}}, "r²SCAN+rVV10_structure_of_the_polar_phase": {"cell_A": [[10.446, 0.067, 0.084], [0.049, 10.039, 0.084], [0.049, 0.067, 10.135]], "fractional_positions": {"Gd": "0.9901 0.9978 0.9963; 0.7614 0.4921 0.7452", "Hf": "0.9844 0.9913 0.5011; 0.0189 0.7553 0.7494; 0.0193 0.7579 0.2499; 0.9851 0.4905 0.9998; 0.9847 0.4909 0.4968; 0.0148 0.2584 0.7497; 0.0182 0.2614 0.2528; 0.7651 0.9850 0.7459; 0.7679 0.9941 0.2540; 0.7404 0.7685 0.0187; 0.7351 0.7608 0.4959; 0.7668 0.4902 0.2494; 0.7328 0.2581 0.0020; 0.7335 0.2558 0.4981; 0.4844 0.9924 0.9970; 0.4827 0.9942 0.4967; 0.4996 0.7643 0.7422; 0.5152 0.7588 0.2487; 0.4859 0.4901 0.0041; 0.4863 0.4875 0.5029; 0.5157 0.2543 0.7520; 0.5165 0.2585 0.2509; 0.2603 0.9913 0.7496; 0.2664 0.9907 0.2481; 0.2347 0.7559 0.9990; 0.2320 0.7576 0.4975; 0.2671 0.4860 0.7496; 0.2683 0.4905 0.2523; 0.2332 0.2625 0.0046; 0.2335 0.2575 0.4998", "O": "0.8588 0.8433 0.8715; 0.8822 0.8486 0.6242; 0.8709 0.8550 0.3771; 0.8773 0.8490 0.1338; 0.9375 0.5906 0.8212; 0.8222 0.5919 0.5509; 0.9372 0.5853 0.3096; 0.8113 0.5859 0.0581; 0.8739 0.3419 0.8794; 0.8833 0.3510 0.6213; 0.8674 0.3549 0.3754; 0.8829 0.3575 0.1276; 0.9294 0.0839 0.7936; 0.8105 0.0813 0.5615; 0.9346 0.0903 0.3195; 0.8085 0.0934 0.0788; 0.6170 0.8607 0.8734; 0.6279 0.8908 0.6246; 0.6159 0.8930 0.3748; 0.6312 0.9020 0.1269; 0.5814 0.6468 0.5914; 0.6859 0.6637 0.3156; 0.5713 0.6587 0.0687; 0.6122 0.3859 0.8791; 0.6263 0.3811 0.6201; 0.6192 0.3966 0.3736; 0.6329 0.3939 0.1269; 0.6778 0.1464 0.8279; 0.5652 0.1541 0.5712; 0.6810 0.1606 0.3220; 0.5601 0.1612 0.0702; 0.3643 0.8555 0.8724; 0.3781 0.8553 0.6195; 0.3669 0.8537 0.3720; 0.3873 0.8544 0.1207; 0.4503 0.5886 0.8228; 0.3248 0.5932 0.5744; 0.4362 0.5902 0.3235; 0.3203 0.5900 0.0729; 0.3678 0.3546 0.8755; 0.3821 0.3516 0.6257; 0.3706 0.3550 0.3777; 0.3817 0.3535 0.1274; 0.4321 0.0829 0.8151; 0.3147 0.0889 0.5697; 0.4334 0.0888 0.3183; 0.3167 0.0871 0.0662; 0.1225 0.8833 0.8664; 0.1323 0.8944 0.6211; 0.1174 0.8951 0.3740; 0.1418 0.8863 0.1286; 0.1909 0.6544 0.8188; 0.0699 0.6567 0.5694; 0.1849 0.6583 0.3220; 0.0645 0.6619 0.0662; 0.1195 0.3937 0.8756; 0.1344 0.3941 0.6266; 0.1205 0.3949 0.3757; 0.1349 0.4042 0.1274; 0.1774 0.1545 0.8283; 0.0658 0.1613 0.5662; 0.1868 0.1607 0.3206; 0.0716 0.1748 0.0795"}}, "notes_on_the_results": {"doubts": ["In every method the tetragonal cell has distorted with the cell's own period, and only 34 to 38% of the Hf and Zr that could have eight bonds keep them. That can halve its permittivity.", "In every method the monoclinic cell lies 33 to 44% of the way from the pure phase to the tetragonal phase, so its permittivity can be far from an undistorted one's."]}, "run_times": ["one phase's search with PET-MAD, and its r²SCAN+rVV10 relaxations in our DFT code, 3 runs (95 atoms): 1,047 to 1,539 s each on 4 vCPUs (AMD EPYC).", "one phase's search with PET-MAD, and its r²SCAN+rVV10 relaxations in our DFT code, 3 runs (95 atoms): 1,189 to 1,769 s each on 8 vCPUs (AMD EPYC).", "one phase's r²SCAN+rVV10 relaxations in our DFT code as a clamped film, with starts and steps from PET-MAD, 3 runs (95 atoms): 146 to 756 s each on 8 vCPUs (Intel Xeon).", "r²SCAN+rVV10 relaxations and responses to fields and strains, for 3 phases, in our DFT code (95 atoms): 5,423 s on 16 vCPUs (Intel Xeon).", "the phases relaxed again in r²SCAN, in our DFT code, with steps from PET-MAD (95 atoms): 774 s on 8 vCPUs (Intel Xeon).", "r²SCAN relaxations and responses to fields and strains, for 3 phases, in our DFT code (95 atoms): 3,432 s on 16 vCPUs (Intel Xeon).", "the phases relaxed again in PBEsol, in our DFT code, with steps from PET-MAD (95 atoms): 324 s on 8 vCPUs (Intel Xeon).", "PBEsol relaxations and responses to fields and strains, for 3 phases, in our DFT code (95 atoms): 5,052 s on 16 vCPUs (Intel Xeon).", "the phases relaxed again in LDA, in our DFT code, with steps from PET-MAD (95 atoms): 178 s on 8 vCPUs (Intel Xeon).", "LDA relaxations and responses to fields and strains, for 3 phases, in our DFT code (95 atoms): 2,283 s on 16 vCPUs (Intel Xeon).", "HSE06 single points in our DFT code, with a search for lower electronic states (95 atoms): 1,000 s on 16 vCPUs (AMD EPYC)."]}